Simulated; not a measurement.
{"material": "Fd-3m LuRh₂(111) on P6₃/mmc AlTi₄N₃(0001)", "family": "joints between two conductors", "design": {"substrate": "AlTi4N3", "film": "LuRh2", "fit": 1}, "method": "One abrupt interface between two stoichiometric slabs in vacuum, at 0 K, with the film strained to the substrate. Indices are on the axes of each space group's standard setting. Each crystal was relaxed beforehand in r²SCAN+rVV10 in VASP. The learned potential PET-MAD ranked its faces and endings, and with D3 chose the arrangement, and but for magnetic metals and some other magnets set the film's thinning and inner displacements and each slab's far face, which DFT holds as they are. r²SCAN+rVV10 in our DFT code (PAW, 480 eV, dipole correction) relaxed up to 6 Å on each side of the interface, and the same atoms of each slab alone, for up to three pairs of endings. The values are those of the pair with the highest work of separation less the cost of its two cuts, which is the potential's less what the bare slabs gain in DFT.", "check_against_measurements": {"summary": "The works were compared with published values for 30 pairs. The 6 pairs of solid elements, whose values rest on estimated surface energies, were 0.27 J/m² off (root mean square), but the 24 of a metal on a carbide, nitride or boride, mostly measured as liquid drops and then raised by 28% (the median by which the solid metals' calculated surface energies exceed their liquids' measured surface tensions), were 1.3 J/m² too high on average, and their differences hardly beat predicting none (1.15 against 1.26 J/m²). The work functions of 41 faces, nearly all of elements, were 0.31 eV off, and 0.11 eV too low on average. Works between other compounds, and the distance, are unchecked. About a fifth of the library was added after this comparison: most of its magnets, ordered alloys and semimetals, every crystal of over 24 atoms, and those with Pr, Nd or a noble gas.", "properties": {"work of separation": {"bar": "missed, with an error in a change of 1.18 J/m², against a bar of 0.45 and 1.44 for predicting no change", "least_change_taken_as_resolved": "1.45 J/m²"}, "contact potential": {"bar": "missed, with an error in a change of 0.41 eV, against a bar of 0.30 and 0.82 for predicting no change", "least_change_taken_as_resolved": "0.45 eV"}}}, "known_limit": "Where our DFT code holds a lanthanide's 4f shell in the core, it uses pslibrary's PAW files with an added f projector. That projector was set by agreement with VASP, so a repeat in VASP isn't wholly independent.", "warnings": ["The 4f electrons of Lu are held in the core, as for a trivalent atom, by pslibrary's PAW files with an added f projector that was set by agreement with VASP.", "Nothing tests how far the two crystals would react in time, or whether this interface could be grown. Other faces, endings or oxygen contents can give very different values."], "substrate": {"formula": "AlTi4N3", "space_group": "P6_3/mmc", "lattice_lengths_A": [2.978, 2.978, 23.392], "face": "(0001)", "cells_in_the_ending": 1, "outer_planes_before_relaxing": "Ti, N at 1.2 Å, Ti at 2.4 Å", "on_the_relaxed_bare_face": "each element's outermost atom lies at a depth of 0.0 Å for Ti, 1.1 Å for N and 9.4 Å for Al", "bare_work_function_eV": 4.89}, "film": {"formula": "LuRh2", "space_group": "Fd-3m", "lattice_lengths_A": [7.389, 7.389, 7.389], "face": "(111)", "cells_in_the_ending": 1, "outer_planes_before_relaxing": "Rh₃, Lu at 1.6 Å, Rh at 2.1 Å, Lu at 2.7 Å", "on_the_relaxed_bare_face": "each element's outermost atom lies at a depth of 0.0 Å for Rh and 1.2 Å for Lu", "note": "The lattice lengths are the unstrained crystal's, and the bare levels the strained film's.", "bare_work_function_eV": 5.24}, "fit": "1 cell of LuRh₂(111) on 3 of AlTi₄N₃(0001), with [1-10] along [1-100], in 23.0 Å² and 42 atoms; the film is strained by −1.3% and −1.3% in the plane and +1.2% along its normal", "values": {"work_of_separation_J_per_m2": 5.47, "shortest_distance_across_A": 2.59, "contact_potential_eV": 0.35}, "standard_errors": {}, "definitions": {"work_of_separation_J_per_m2": "The energy to part the interface into two relaxed slabs, with the film still strained.", "shortest_distance_across_A": "The shortest distance between an atom of the substrate and one of the film.", "contact_potential_eV": "The film's work function less the substrate's, on the bare faces that join."}, "search": ["the learned potential PET-MAD, with D3's dispersion, relaxed 48 placings of 6 pairs of endings, and has a work of separation of 6.09 J/m² for this one", "AlTi₄N₃ ends, before relaxing and in one cell of its face, in Ti, N at 1.2 Å, Ti at 2.4 Å", "LuRh₂ ends, before relaxing and in one cell of its face, in Rh₃, Lu at 1.6 Å, Rh at 2.1 Å, Lu at 2.7 Å"], "other_endings": ["in the same DFT with AlTi₄N₃ ending in Al, Ti at 2.2 Å, which ranks 0.87 J/m² behind: contact potential +1.22 eV and work of separation 4.59 J/m², with a bare work function of 4.02 eV for AlTi₄N₃ and Rh–Al nearest across (its joined cell's furthest atom, of Rh, moved 0.39 Å)", "in the same DFT with LuRh₂ ending in Lu, Rh₃ at 1.6 Å, which ranks 1.45 J/m² behind: contact potential −2.32 eV and work of separation 4.09 J/m², with a bare work function of 2.56 eV for LuRh₂ and Rh–Ti nearest across (its joined cell's furthest atom, of Lu, moved 2.66 Å; less sure, for a rearranged joined cell)"], "bonding": "shortest distance across 2.59 Å (Rh–Ti, the film's atom first); contacts within 1.17 times their covalent radii and 0.7 Å of both atoms' shortest: Rh–Ti 52.1 per nm² at 2.59–3.28 Å, Lu–Ti 4.3 per nm² at 3.39 Å", "structure": {"cell_A": [[0.0, 5.159, 0.0], [-4.468, -2.579, 0.0], [0.0, 0.0, 35.84]], "symbols": "Al Ti N Ti N Ti N Ti Al Ti N Ti N Ti N Ti Al Ti N Ti N Ti N Ti Lu Rh Lu Rh Rh Rh Lu Rh Lu Rh Rh Rh Lu Rh Lu Rh Rh Rh", "substrate_atoms": 24, "positions_from_the_learned_potential_A": [[-1.49, 0.86, 6.61], [-2.98, -0.0, 8.83], [-2.98, 1.72, 9.99], [-1.5, 0.86, 11.18], [-2.98, -0.0, 12.42], [-2.98, 1.7, 13.67], [-1.52, 0.84, 14.87], [-2.99, -0.01, 16.22], [-2.98, 3.43, 6.61], [-0.0, -0.0, 8.83], [-0.0, 1.72, 9.99], [-2.99, -1.72, 11.18], [-0.0, -0.0, 12.42], [-4.46, -0.85, 13.67], [-2.99, -1.7, 14.87], [-0.01, -0.0, 15.97], [-0.0, 3.43, 6.61], [-1.49, 2.58, 8.83], [-1.49, -0.86, 9.99], [-0.01, 3.44, 11.18], [-1.49, 2.58, 12.42], [-1.51, -0.85, 13.67], [-4.45, 0.85, 14.87], [-1.49, 2.58, 15.94], [-2.99, 0.01, 29.23], [-1.5, 2.59, 28.89], [-0.01, 0.01, 28.09], [-2.24, -1.29, 26.69], [-0.02, 2.6, 26.69], [-2.23, 1.31, 26.69], [-0.0, 0.02, 24.99], [-2.98, 0.02, 24.55], [-1.49, 2.6, 23.97], [-3.73, 1.31, 22.37], [-1.5, 0.03, 22.37], [-3.72, -1.27, 22.36], [-1.49, 2.6, 20.79], [-0.01, 0.02, 20.21], [-2.98, 0.02, 19.62], [-0.51, 1.45, 18.06], [-2.98, 2.31, 18.06], [-1.0, 4.02, 18.06]], "relaxed_positions_A": [[-1.49, 0.86, 6.61], [-2.98, -0.0, 8.83], [-2.98, 1.72, 9.99], [-1.5, 0.86, 11.18], [-2.99, 0.0, 12.44], [-2.99, 1.72, 13.69], [-1.51, 0.85, 14.89], [-2.99, 0.0, 16.16], [-2.98, 3.43, 6.61], [-0.0, -0.0, 8.83], [-0.0, 1.72, 9.99], [-2.99, -1.72, 11.18], [-0.01, 0.0, 12.42], [-4.47, -0.86, 13.69], [-2.99, -1.7, 14.89], [-0.01, 0.0, 16.01], [-0.0, 3.43, 6.61], [-1.49, 2.58, 8.83], [-1.49, -0.86, 9.99], [-0.01, 3.44, 11.18], [-1.5, 2.58, 12.42], [-1.5, -0.85, 13.69], [-4.46, 0.85, 14.89], [-1.5, 2.58, 16.0], [-2.99, 0.03, 29.27], [-1.5, 2.6, 28.94], [-0.01, 0.02, 28.14], [-2.24, -1.27, 26.73], [-0.02, 2.61, 26.73], [-2.23, 1.33, 26.73], [-0.01, 0.03, 25.04], [-2.99, 0.03, 24.59], [-1.5, 2.61, 24.02], [-3.73, 1.3, 22.42], [-1.51, 0.01, 22.42], [-3.74, -1.27, 22.44], [-1.5, 2.59, 20.83], [0.0, 0.03, 20.31], [-2.98, 0.02, 19.55], [-0.72, 1.33, 18.12], [-2.98, 2.56, 18.13], [-0.78, 3.9, 18.14]], "largest_force_eV_per_A": 0.022}, "run_times": ["structure search with the learned potential PET-MAD and D3 (42 atoms): 152 s on 16 vCPUs (AMD EPYC).", "r²SCAN+rVV10 relaxation of a slab in our DFT code, 5 runs (18 to 42 atoms): 69 to 353 s each on 16 vCPUs (Intel Xeon).", "r²SCAN+rVV10 single point of a slab in our DFT code, 5 runs (18 to 42 atoms): 60 to 436 s each on 16 vCPUs (Intel Xeon).", "r²SCAN+rVV10 relaxation of a slab in our DFT code, 2 runs (24 atoms): 43 to 60 s each on 16 vCPUs (Intel Xeon).", "r²SCAN+rVV10 single point of a slab in our DFT code, 2 runs (24 atoms): 35 to 57 s each on 16 vCPUs (Intel Xeon)."]}